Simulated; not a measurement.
{"formula": "RhTe2", "space_group": "P-3m1", "property": "Raman spectrum", "method": {"name": "harmonic modes at Γ, from force constants by displacements in r²SCAN+rVV10", "program": "The DFT code, with our own scripts for the modes and their symmetries", "known_error": "In our tests on 8 metals, half of 23 measured Raman lines were met within 2.1%, but three were 13 to 15% off."}, "notes": ["The lines' areas aren't calculated.", "The k-points can move a metal's low modes far: in our tests a denser mesh raised one by half in one metal, and made a large imaginary one real in another.", "The values leave out spin–orbit coupling.", "The remaining notes are on the crystal's structure and ground state.", "A real form can lie above another if it is made at high pressure or temperature. DFT can also misrank two forms, as r²SCAN puts rutile above anatase, and hcp Co above bcc."], "caution": "Some of these results are doubtful; see the notes after them.", "structure": {"cell": {"a": 3.922, "c": 5.405}, "sites": [["Rh", "1a", 0, 0, 0], ["Te", "2d", "1/3", "2/3", 0.254]], "relaxed_in": "r²SCAN+rVV10", "starting_structure": "a calculated one from the Materials Project"}, "values": {"lines_allowed_by_symmetry": 2, "strongest_line_cm-1": null, "strongest_line_percent_of_area": null, "strongest_line_efficiency_1e-9_per_cm_per_sr": null, "total_efficiency_1e-9_per_cm_per_sr": null, "lines": [{"frequency_cm-1": 115, "symmetry": "Eg", "kinetic_energy_and_motion": "Te 100%"}, {"frequency_cm-1": 148, "symmetry": "A1g", "kinetic_energy_and_motion": "Te 100%"}], "optical_modes_by_where_symmetry_allows_them": {"Raman": "A1g + Eg", "infrared": "A2u + Eu"}}, "ground_state": {"method": "r²SCAN+rVV10", "program": "dft", "energy_above_hull_meV_per_atom": 38, "magnetic_order": "none"}, "notes_on_the_results": {"notes": ["In r²SCAN+rVV10 the crystal has no gap, so any laser would be in resonance.", "A separate calculation of its harmonic spectrum, by frozen waves, found no imaginary mode at its own wavevectors.", "The remaining notes are on the crystal's structure and ground state.", "The crystal lies 38 meV per atom above another structure of this formula, one built by analogy with a form of IrTe₂, in space group C2/m."]}, "run_times": {"this_property": ["r²SCAN+rVV10 finite-difference Γ-point phonons with their ground state (3 atoms, 3,468 k-points): 58 s on 16 vCPUs (AMD EPYC)."]}}